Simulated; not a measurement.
{"formula": "MoGaGe", "space_group": "P3_212", "property": "optical response and colour of a metal", "method": {"name": "r²SCAN", "program": "dft", "known_error": "In our tests on 21 metals, its reflectance near 633 nm missed the measured one by 4 percentage points in the median, but by 19 to 28 in copper, TiN and AuAl₂, and in an earlier test by 38 in VN."}, "notes": ["The spectrum is that of independent particles, without local fields or spin–orbit coupling. The free electrons' damping isn't calculated, but taken as 0.1 eV. The transitions between bands are smeared by 0.1 eV, and their lifetimes, which would smooth peaks and dips, are left out.", "A reflectance is a flat surface's at normal incidence, and the colour is that of its mirror reflection in daylight. They and ε are means over polarisations. The film is free-standing and has that mean ε, and the sunlight is AM1.5G. The sphere is far smaller than the wavelength, and a value for a range is a mean over photon energy.", "The lowest plasmon is taken as the first energy at which ε₁ rises through zero with an ε₂ under 2, or under 5 if that zero is sharp. The strongest peak of energy loss can lie far higher. Over 8 eV ε₁ often grazes zero, so the plasmon can be many eV wide, and another zero could have counted. Its energy hasn't been tested against measurement."], "structure": {"cell": {"a": 4.842, "c": 6.659}, "sites": [["Mo", "3a", 0.1621, 0.8379, "2/3"], ["Ga", "3a", 0.4973, 0.5027, "2/3"], ["Ge", "3a", 0.8277, 0.1723, "2/3"]], "relaxed_in": "r²SCAN", "starting_structure": "a calculated one, made by putting other elements into a structure from the Materials Project or the Crystallography Open Database and relaxing it with the learned potential PET-OMat"}, "values": {"unscreened_plasma_energy_of_free_electrons_eV": 2.8, "least_unscreened_plasma_energy_over_polarisations_eV": 2.42, "polarisation_of_plasmon_and_onset": "along c", "lowest_plasmon_eV": 19.13, "interband_onset_eV": null, "reflectance_percent": {"450 nm": 49, "550 nm": 50, "633 nm": 48, "650 nm": 48}, "permittivity_at_633_nm": {"ε1": 16, "ε2": 18}, "interband_ε2": {"0.5 eV": 23, "0.75 eV": 16, "1 eV": 18, "1.25 eV": 16, "1.5 eV": 18, "2 eV": 18, "3 eV": 20, "5 eV": 19}, "colour_CIELAB": {"L*": 76, "a*": -1, "b*": 0, "C*": 1}, "sunlight_absorbed_by_an_opaque_piece_percent": 51, "daylight_through_a_10_nm_film_percent": 20, "width_of_hyperbolic_range_eV": 0.0, "absorption_of_a_small_sphere_in_water_um2_per_um3": {"400 to 700 nm": 7.7, "700 to 1350 nm": 3.2}, "mean_interband_ε2_from_800_to_2500_nm": 17}, "ground_state": {"method": "r²SCAN", "program": "dft", "energy_above_hull_meV_per_atom": 20, "magnetic_order": "none"}, "notes_on_the_results": {"notes": ["The free electrons' plasma energy is 2.80 eV (2.4 across c and 3.4 along c). The plasmon is given for light polarised along c, where the crystal conducts best. That polarisation's ε₁ first rises through zero at 0.76 eV, but with an ε₂ of 10 that is too damped to count as a plasmon. The lowest zero that is sharp, or has little loss, is the plasmon at 19.13 eV.", "Up to 8 eV, the mean ε₂ of the transitions between bands has local peaks of 22 at 2.5 eV and 21 at 5.6 eV. For light polarised along c, the ε₂ of the transitions between bands is already over 1 at 0.3 eV, the lowest energy that is looked at, so no onset is given. A clear window, in which it stays under 1 just above the plasmon, is looked for only where the plasmon lies under 5 eV.", "At 633 nm, depending on the polarisation, it reflects 50% across c and 43% along c, a contrast of 7 points.", "The absorption of a small sphere of it in water has no strong, clear peak between 0.5 and 5 eV, but rises to 25 μm² per μm³ by 5 eV. The sphere's plasmon needs ε₁ near −3.5 and a small ε₂.", "From 0.49 eV to 0.75 eV, ε₁ is negative for one polarisation and positive for another, and that is the widest of several such stretches. But to count as hyperbolic it has to be larger in size than ε₂ in both, and no such range is 0.05 eV wide. Within that stretch it comes nearest at 0.65 eV, where ε is 17 + 17i across c and −12 + 13i along c."]}, "run_times": {"this_property": ["r²SCAN single point with independent-particle optics (9 atoms, 567 k-points, 120 bands, k·p interpolation between the k-points): 80 s on 4 vCPUs (AMD EPYC)."]}}